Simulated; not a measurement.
{"formula": "KPd2Bi2", "space_group": "C2/m", "property": "optical response and colour of a metal", "method": {"name": "r²SCAN+rVV10", "program": "dft", "known_error": "In our tests on 21 metals, its reflectance near 633 nm missed the measured one by 4 percentage points in the median, but by 19 to 28 in copper, TiN and AuAl₂, and in an earlier test by 38 in VN."}, "notes": ["The spectrum is that of independent particles, without local fields or spin–orbit coupling. The free electrons' damping isn't calculated, but taken as 0.1 eV. The transitions between bands are smeared by 0.1 eV, and their lifetimes, which would smooth peaks and dips, are left out.", "A reflectance is a flat surface's at normal incidence, and the colour is that of its mirror reflection in daylight. They and ε are means over polarisations. The film is free-standing and has that mean ε, and the sunlight is AM1.5G. The sphere is far smaller than the wavelength, and a value for a range is a mean over photon energy.", "The lowest plasmon is taken as the first energy at which ε₁ rises through zero with an ε₂ under 2, or under 5 if that zero is sharp. The strongest peak of energy loss can lie far higher. Over 8 eV ε₁ often grazes zero, so the plasmon can be many eV wide, and another zero could have counted. Its energy hasn't been tested against measurement."], "structure": {"cell": {"a": 11.919, "b": 4.756, "c": 5.005, "beta": 111.17}, "sites": [["K", "2a", 0, 0, 0], ["Pd", "4i", 0.2454, 0, 0.8274], ["Bi", "4i", 0.3517, 0, 0.4104]], "relaxed_in": "r²SCAN+rVV10", "starting_structure": "a guess, made by putting other elements into another crystal's structure, and relaxing or resizing it with learned potentials"}, "values": {"unscreened_plasma_energy_of_free_electrons_eV": 3.93, "least_unscreened_plasma_energy_over_polarisations_eV": 3.23, "polarisation_of_plasmon_and_onset": "in the direction in which the crystal conducts best", "lowest_plasmon_eV": 10.82, "interband_onset_eV": null, "reflectance_percent": {"450 nm": 44, "550 nm": 49, "633 nm": 48, "650 nm": 48}, "permittivity_at_633_nm": {"ε1": 0.41, "ε2": 14}, "interband_ε2": {"0.5 eV": 16, "0.75 eV": 16, "1 eV": 20, "1.25 eV": 23, "1.5 eV": 16, "2 eV": 14, "3 eV": 6.9, "5 eV": 7.3}, "colour_CIELAB": {"L*": 75, "a*": -3, "b*": 5, "C*": 6}, "sunlight_absorbed_by_an_opaque_piece_percent": 48, "daylight_through_a_10_nm_film_percent": 33, "width_of_hyperbolic_range_eV": 0.0, "absorption_of_a_small_sphere_in_water_um2_per_um3": {"400 to 700 nm": 24, "700 to 1350 nm": 7.8}, "mean_interband_ε2_from_800_to_2500_nm": 19}, "ground_state": {"method": "r²SCAN+rVV10", "program": "dft", "energy_above_hull_meV_per_atom": 19, "magnetic_order": "none"}, "notes_on_the_results": {"notes": ["The free electrons' plasma energy is 3.93 eV (4.6 along b, 3.8 at 33° from a and 3.2 at 55° from c). The plasmon is given for light polarised in the direction in which the crystal conducts best. That polarisation's ε₁ first rises through zero at 1.24 eV, but with an ε₂ of 14 that is too damped to count as a plasmon. The lowest zero that is sharp, or has little loss, is the plasmon at 10.82 eV.", "Up to 8 eV, the mean ε₂ of the transitions between bands has a local peak of 23 at 1.2 eV. For light polarised in the direction in which the crystal conducts best, the ε₂ of the transitions between bands is already over 1 at 0.3 eV, the lowest energy that is looked at, so no onset is given. A clear window, in which it stays under 1 just above the plasmon, is looked for only where the plasmon lies under 5 eV.", "At 633 nm, by axis, ε is −3.7 + 13i at 20° from a, 0.40 + 14i at 41° from c and 4.6 + 14i along b. Depending on the polarisation, the reflectance runs from 43 to 53%, a contrast of 10 points.", "The absorption of a small sphere of it in water has no strong, clear peak between 0.5 and 5 eV, but rises to 61 μm² per μm³ by 5 eV. The sphere's plasmon needs ε₁ near −3.5 and a small ε₂.", "From 0.59 eV to 2.48 eV, ε₁ is negative for one polarisation and positive for another, and that is the widest of several such stretches. But to count as hyperbolic it has to be larger in size than ε₂ in both, and no such range is 0.05 eV wide. Within that stretch it comes nearest at 0.92 eV, where ε is −8.9 + 11i along b and 14 + 19i nearly perpendicular to the ab plane."]}, "run_times": {"this_property": ["r²SCAN+rVV10 single point with independent-particle optics (5 atoms, 480 k-points, 240-point k-mesh for the optics, 86 bands, k·p interpolation between the k-points): 31 s on 4 vCPUs (AMD EPYC)."]}}